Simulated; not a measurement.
{"formula": "Li3B5O8(OH)2", "space_group": "P4_12_12", "property": "effective masses", "method": {"name": "r²SCAN without spin–orbit coupling or phonons, as the bare bands' conductivity masses, averaged over each edge's carriers at 300 K", "program": "The DFT code and BoltzTraP2 26.3.1", "known_error": "We have no test on bands as narrow as its holes', whose masses depend strongly on the functional, and whose real carriers often hop as small polarons, while in our tests the electrons' masses of 12 semiconductors were 8% off HSE06's."}, "notes": ["A carrier's mass is the harmonic mean over directions.", "The distance to the next band is the least at one k-point, among the states within 0.1 eV of the edge.", "A density-of-states mass gives the effective density of states at 300 K, and can lie under the conductivity mass where a band isn't parabolic.", "Coordinates of k are in the reciprocal axes of the conventional cell.", "The remaining notes are on the crystal's structure and ground state.", "The gap in r²SCAN is typically 20 to 30% too narrow, by our tests."], "values": {"electron_mass_mₑ": 0.66, "electron_masses_by_direction_mₑ": {"in the ab plane": 0.64, "along c": 0.7}, "electron_density_of_states_mass_mₑ": 0.65, "effective_density_of_conduction_states_at_300_K_per_cm3": 1.3e+19, "conduction_bottom_at": "Γ", "distance_to_the_next_conduction_band_eV": 0.39, "hole_mass_mₑ": 25, "hole_masses_by_direction_mₑ": {"in the ab plane": 21, "along c": 39}, "hole_density_of_states_mass_mₑ": 20, "effective_density_of_valence_states_at_300_K_per_cm3": 2.2e+21, "valence_top_at": "near k = (0.39, 0.39, 0)", "distance_to_the_next_valence_band_eV": 0.0}, "structure": {"cell": {"a": 6.823, "c": 14.522}, "sites": [["Li", "4a", 0.195, 0.195, 0], ["Li", "8b", 0.1359, 0.8492, 0.843], ["H", "8b", 0.0085, 0.4057, 0.2353], ["B", "4a", 0.9378, 0.9378, 0], ["B", "8b", 0.0069, 0.7468, 0.1434], ["B", "8b", 0.24, 0.2512, 0.7725], ["O", "8b", 0.0387, 0.2665, 0.2382], ["O", "8b", 0.05, 0.3083, 0.7295], ["O", "8b", 0.0951, 0.8547, 0.5197], ["O", "8b", 0.1266, 0.1759, 0.5822], ["O", "8b", 0.1983, 0.7217, 0.1207]], "relaxed_in": "r²SCAN", "starting_structure": "a measured one from the Crystallography Open Database"}, "ground_state": {"method": "r²SCAN", "program": "dft", "energy_above_hull_meV_per_atom": 0, "magnetic_order": "none"}, "run_times": {"this_property": ["r²SCAN single point with band energies, 7 runs (80 atoms, 16 k-points): from 10 s (bands at 1 k-point) to 4.0 min (bands at 320 k-points) on 16 vCPUs (AMD EPYC), summing to 11 min.", "BoltzTraP2, band interpolation and Boltzmann transport (80 atoms, 14 bands, 164 irreducible k-points): 6 s on 4 vCPUs (AMD EPYC).", "Together these used 3.0 vCPU-hours."]}}